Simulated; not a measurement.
{"formula": "MnAl2", "space_group": "Pnma", "property": "optical response and colour of a metal", "method": {"name": "r²SCAN", "program": "dft", "known_error": "In our tests on 21 metals, its reflectance near 633 nm missed the measured one by 4 percentage points in the median, but by 19 to 28 in copper, TiN and AuAl₂, and in an earlier test by 38 in VN."}, "notes": ["The spectrum is that of independent particles, without local fields or spin–orbit coupling. The free electrons' damping isn't calculated, but taken as 0.1 eV. The transitions between bands are smeared by 0.1 eV, and their lifetimes, which would smooth peaks and dips, are left out.", "A reflectance is a flat surface's at normal incidence, and the colour is that of its mirror reflection in daylight. They and ε are means over polarisations. The film is free-standing and has that mean ε, and the sunlight is AM1.5G. The sphere is far smaller than the wavelength, and a value for a range is a mean over photon energy.", "These are the figures of the magnetic order that is given, and can change much with that order. The plasma energy and colour can be far off if the moments are false.", "The lowest plasmon is taken as the first energy at which ε₁ rises through zero with an ε₂ under 2, or under 5 if that zero is sharp. The strongest peak of energy loss can lie far higher. Over 8 eV ε₁ often grazes zero, so the plasmon can be many eV wide, and another zero could have counted. Its energy hasn't been tested against measurement.", "The remaining notes are on the crystal's structure and ground state.", "A non-collinear magnetic order, of which none was calculated, may be lower.", "r²SCAN can give a metal moments that are too large, or that the real one lacks, and can choose the wrong order."], "caution": "The crystal's structure or ground state is in some doubt; see the notes after the results.", "values": {"unscreened_plasma_energy_of_free_electrons_eV": 2.52, "least_unscreened_plasma_energy_over_polarisations_eV": 2.26, "polarisation_of_plasmon_and_onset": "along c", "lowest_plasmon_eV": 17.34, "interband_onset_eV": null, "reflectance_percent": {"450 nm": 52, "550 nm": 54, "633 nm": 55, "650 nm": 55}, "permittivity_at_633_nm": {"ε1": 3.9, "ε2": 25}, "interband_ε2": {"0.5 eV": 62, "0.75 eV": 46, "1 eV": 36, "1.25 eV": 36, "1.5 eV": 30, "2 eV": 24, "3 eV": 20, "5 eV": 12}, "colour_CIELAB": {"L*": 79, "a*": 0, "b*": 2, "C*": 2}, "sunlight_absorbed_by_an_opaque_piece_percent": 43, "daylight_through_a_10_nm_film_percent": 19, "width_of_hyperbolic_range_eV": 0.0, "absorption_of_a_small_sphere_in_water_um2_per_um3": {"400 to 700 nm": 11, "700 to 1350 nm": 4.1}, "mean_interband_ε2_from_800_to_2500_nm": 40}, "structure": {"cell": {"a": 5.36, "b": 3.859, "c": 8.222}, "sites": [["Mn", "4c", 0.1446, 0.25, 0.1027], ["Al", "4c", 0.1115, 0.25, 0.7678], ["Al", "4c", 0.1415, 0.25, 0.4285]], "relaxed_in": "r²SCAN", "starting_structure": "a calculated one from the Alexandria database"}, "ground_state": {"method": "r²SCAN", "program": "dft", "energy_above_hull_meV_per_atom": 9, "magnetic_order": "antiferromagnetic"}, "notes_on_the_results": {"notes": ["The free electrons' plasma energy is 2.52 eV (2.5 along a, 2.3 along b and 2.7 along c). The plasmon is given for light polarised along c, where the crystal conducts best. That polarisation's ε₁ first rises through zero at 0.44 eV, but with an ε₂ of 46 that is too damped to count as a plasmon. The lowest zero that is sharp, or has little loss, is the plasmon at 17.34 eV.", "For light polarised along c, the ε₂ of the transitions between bands is already over 1 at 0.3 eV, the lowest energy that is looked at, so no onset is given. A clear window, in which it stays under 1 just above the plasmon, is looked for only where the plasmon lies under 5 eV.", "At 633 nm, by axis, ε is −0.81 + 25i along a, 3.9 + 26i along b and 8.7 + 24i along c. Depending on the polarisation, it reflects 58% along a, 56% along b and 52% along c, a contrast of 5 points by the unrounded values.", "The absorption of a small sphere of it in water has no strong, clear peak between 0.5 and 5 eV, but rises to 43 μm² per μm³ by 5 eV. The sphere's plasmon needs ε₁ near −3.5 and a small ε₂.", "From 1.85 eV to 2.54 eV, ε₁ is negative for one polarisation and positive for another, and that is the widest of several such stretches. But to count as hyperbolic it has to be larger in size than ε₂ in both, and no such range is 0.05 eV wide. Within that stretch it comes nearest at 2.24 eV, where ε is −2.2 + 21i along a, 2.9 + 21i along b and 5.3 + 26i along c.", "The remaining notes are on the crystal's structure and ground state.", "Against the structure on which the magnetic orders were first compared, the lowest one's relaxation strains the crystal by up to 2.3% and shifts atoms by up to 0.12 Å."]}, "run_times": {"this_property": ["r²SCAN single point with independent-particle optics (12 atoms, 540 k-points, 135-point k-mesh for the optics, 116 bands, k·p interpolation between the k-points, spin-polarised): 52 s on 16 vCPUs (AMD EPYC)."]}}